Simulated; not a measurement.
{"subject": "Diffusion of one Ir adatom on Ir(111) with Ag in a quarter of its top layer", "series": ["Ir adatoms on Ir(111), with a solute in a quarter of its top layer, in which the solute changes"], "substrate": "The cell has Ag₄Ir₆₀ and one adatom, in 10.84 × 10.84 Å at 60°, and is 22.1 Å high. It was cut from the fcc crystal (a = 3.834 Å in r²SCAN+rVV10), with close-packed rows along x, and its lowest 32 atoms are held. The added element's arrangement is a chosen model, p(2×2), and wasn't compared with others, such as mixed, clustered or misfitted ones. The clean slab was relaxed in each semilocal method, also from one random shake, which found nothing lower by over 0.02 eV. No other reconstruction was tried, whatever the real face does.", "method": {"r²SCAN+rVV10": "Plane-wave PAW in the DFT code, with a cutoff of 570 eV (the middle of a smooth one), 3 × 3 k-points centred on Γ, Gaussian smearing of 0.15 eV extrapolated to zero, and a dipole correction. Spin is collinear, with a free moment. Each site and saddle is converged to 0.03 eV/Å on DFT's own forces, and each saddle's DFT curvature along its path is negative or nearly zero, unless a doubt says otherwise. Forces had an SCF tolerance of 1e-6 eV an atom, which is looser than the default. Each energy had the default, and the program's search for lower electronic states.", "PBEsol": "Converged in the same way at its own lattice constant (-0.1%), with a cutoff of 420 eV. Its points began at r²SCAN+rVV10's, and it had no search of its own for other sites or paths.", "RPBE": "Converged in the same way at its own lattice constant (+1.4%), with a cutoff of 420 eV. Its points began at r²SCAN+rVV10's, and it had no search of its own for other sites or paths.", "search": "The learned potential PET-MAD-S v1.6.0 and then PET-OMAD-S v1.0.0, corrected to this case's 26 r²SCAN+rVV10 points, proposed the structures. From 12 unlike places it found 2 sites and traced 1 path between sites, and 5 exchanges with one surface atom, of which DFT followed the lowest if it came within about 0.6 eV of the hops. Every energy here is DFT's, but which sites a saddle joins, and the stability of each point in other directions, rest on that corrected potential.", "left_out": "The energies have no zero-point or thermal part, and no spin–orbit coupling. The cell is neutral, and the surface has no defects but those named."}, "known_errors": ["No measurement on a strained, capped, alloyed or partly covered metal was compared. Against 87 measured barriers on flat faces, mostly of metals, r²SCAN+rVV10's median error is 26% (0.08 eV), more often too high than too low, which misses our mark of 20%. Between cases that share an adatom or a substrate and differ by over 0.1 eV, it has the right order in 169 of 186 pairs, with a mean error of 47% of the mean difference. The measurements have errors too, and those of different laboratories sometimes differ severalfold. On the 67 that all three have, the median errors are 25% in r²SCAN+rVV10, 26% in PBEsol and 19% in RPBE.", "Against 26 measured adsorption energies of metal atoms, nearly all on metals, r²SCAN+rVV10's median error is 26% (0.53 eV; always guessing the measured median gives 15%), and it binds too strongly in 21. That misses our mark of 10%.", "A harder search from other starts, begun on another potential, was made for 24 random cases of this sort. It changed none of 31 barriers by over 0.03 eV, and 2 more had a value in only one of the searches. Rearranged structures are only met by chance, and it met one over 0.1 eV below the usual search's lowest in 1 of those cases. In one its lowest site was 1.6 eV (20%) higher.", "In 15 random cases on flat metals, two more layers with a finer k-mesh and more vacuum changed barriers by a mean of 0.01 eV (2% of their mean size) and at most 0.03 eV, and adsorption energies by a mean of 0.04 eV (1% or less of their mean size) and at most 0.14 eV. In 1 case the larger cell gave no barrier. In one more the two cells' lowest sites were unlike structures, 2.8 eV apart.", "In 11 random cases on flat metals, a wider cell changed barriers by a mean of 0.01 eV (3% of their mean size) and at most 0.07 eV, and adsorption energies by a mean of 0.04 eV (1% of their mean size) and at most 0.11 eV. In one more the two cells' lowest sites were unlike structures, 1.1 eV apart."], "meanings": "An adsorption energy is from the clean slab and the free atom, and is negative where the atom binds. A barrier for hopping is the highest saddle on the lowest route that was found from the adatom's lowest site to a copy of it, less that site's energy. A structure counts as rearranged, and not as a site, if an atom of the slab has left its place, or if the adatom lies over 2 Å below where it would touch the slab from above (by covalent radii). In an exchange the adatom takes a surface atom's place, and that atom becomes the adatom. Its barrier also counts from the lowest site.", "energies_eV": {"barrier for hopping, in the easiest direction": {"r²SCAN+rVV10": 1.742, "PBEsol": 1.748, "RPBE": 1.683}, "barrier for exchange with a surface atom": {"r²SCAN+rVV10": 1.085, "PBEsol": 1.305, "RPBE": 0.942}, "adsorption energy": {"r²SCAN+rVV10": -6.034, "PBEsol": -6.668, "RPBE": -5.291}}, "agreement_between_methods": ["The barrier for hopping spans 0.065 eV among these 3 methods, or 4% of their mean size.", "The adsorption energy spans 1.377 eV among these 3 methods, or 23% of their mean size.", "Of the easiest hop and exchange, exchange is lower in r²SCAN+rVV10, PBEsol and RPBE.", "They agree on the sign of each energy that more than one of them gives."], "rates_per_second": {"about": "At 25, 100, 250 and 400 °C, for crossing one copy of that saddle from the site that its barrier counts from, by transition-state theory with no tunnelling or recrossing. Every method takes r²SCAN+rVV10's prefactors, which treat the adatom alone, on a held slab, as a quantum harmonic oscillator. The prefactors haven't been checked against measurements, and an error of 0.1 eV in a barrier changes a rate 49-fold at 25 °C and 5.6-fold at 400 °C.", "hopping, in the easiest direction": {"prefactor": "3.1e12, 3.1e12, 3.1e12, 3.1e12 (from vibrations of 3.1, 3.1 and 4.8 THz at the site, and 2.9 and 5.0 THz across the saddle)", "r²SCAN+rVV10": "1.1e-17, 9.3e-12, 5.1e-5, 2.8e-1", "PBEsol": "8.9e-18, 7.7e-12, 4.5e-5, 2.5e-1", "RPBE": "1.1e-16, 5.8e-11, 1.9e-4, 7.8e-1", "fastest_over_slowest": "13, 7.5, 4.2, 3.1"}, "exchange with a surface atom": {"prefactor": "3.1e12, 3.1e12, 3.1e12, 3.1e12 (assumed to be that for hopping in the easiest direction, so these rates may be tenfold off or more)", "r²SCAN+rVV10": "1.4e-6, 6.9e-3, 1.1e2, 2.3e4", "PBEsol": "2.7e-10, 7.4e-6, 8.3e-1, 5.3e2", "RPBE": "3.7e-4, 5.9e-1, 2.6e3, 2.8e5", "fastest_over_slowest": "1.4e6, 8.0e4, 3.1e3, 5.2e2"}}, "routes_in_r²SCAN+rVV10": {"barrier for hopping, in the easiest direction": "Routes of this height span the whole plane. On the corrected potential one of them has 2 moves, of 3.1 and 3.1 Å, and advances by (-5.4, 0.0) Å.", "barrier for exchange with a surface atom": "On the corrected potential the Ir atom that is pushed out ends 3.1 Å from where the adatom was."}, "sites_and_saddles_in_r²SCAN+rVV10": {"lowest site": {"place": "an hcp hollow (above an atom of the second layer)", "nearest_neighbours_A": "3 Ir at 2.43", "height_over_the_clean_slab's_outermost_atom_A": 1.29, "most_displaced_atom_of_the_slab": "Ir, by 0.20 Å", "adatom's_Bader_charge_e": -0.15, "adatom's_Hirshfeld_moment_muB": 0.51, "cell's_moment_muB": 1.06, "change_in_the_work_function_eV": -0.38, "atoms_around_the_adatom_A": "Ir 0.00 0.00 0.00; Ir 1.52 0.88 -1.67; Ir 0.00 -1.76 -1.67; Ir -1.52 0.88 -1.67; Ag 2.72 -1.57 -1.22; Ag 0.00 3.14 -1.22; Ag -2.72 -1.57 -1.22; Ir 0.00 0.00 -3.86"}, "saddle of the hop": {"energy_over_the_lowest_site_eV": 1.742, "place": "0.4 Å from a bridge", "nearest_neighbours_A": "1 Ir at 2.31, 1 Ag at 2.57", "height_over_the_clean_slab's_outermost_atom_A": 1.55, "most_displaced_atom_of_the_slab": "Ag, by 0.24 Å", "adatom's_Bader_charge_e": -0.09, "adatom's_Hirshfeld_moment_muB": 1.34, "cell's_moment_muB": 2.52, "change_in_the_work_function_eV": -0.38, "adatom's_rough_share_of_the_motion_along_the_path": 0.9, "atoms_around_the_adatom_A": "Ir 0.00 0.00 0.00; Ir -0.53 0.94 -2.05; Ag 1.02 -1.69 -1.65; Ir -1.73 -1.48 -1.93; Ir 2.21 0.78 -1.95; Ir -3.21 0.85 -2.02; Ir 0.90 3.23 -2.01; Ag -1.82 3.19 -1.36"}, "saddle of the exchange": {"energy_over_the_lowest_site_eV": 1.085, "nearest_neighbours_A": "1 Ir at 2.36, 2 Ir at 2.41", "height_over_the_clean_slab's_outermost_atom_A": 0.98, "most_displaced_atom_of_the_slab": "Ir, by 2.00 Å, with its neighbours 1 Ir at 2.36, 2 Ir at 2.40 Å", "adatom's_Bader_charge_e": -0.12, "adatom's_Hirshfeld_moment_muB": 0.2, "cell's_moment_muB": 0.33, "change_in_the_work_function_eV": -0.01, "adatom's_rough_share_of_the_motion_along_the_path": 0.58, "atoms_around_the_adatom_A": "Ir 0.00 0.00 0.00; Ir -2.04 -1.18 0.06; Ir 1.87 -0.59 -1.40; Ir 0.42 1.92 -1.40; Ag 0.43 -2.83 -0.83; Ag -2.24 1.79 -0.83; Ag 3.16 1.83 -0.95; Ir 0.46 -1.28 -3.60; Ir -0.88 1.04 -3.60; Ir -2.25 -3.06 -1.41; Ir -3.77 -0.41 -1.41; Ir 1.80 1.04 -3.59"}, "other site 1": {"energy_over_the_lowest_site_eV": 0.154, "place": "an fcc hollow (above no atom of the second layer)", "nearest_neighbours_A": "3 Ir at 2.46", "height_over_the_clean_slab's_outermost_atom_A": 1.46, "most_displaced_atom_of_the_slab": "Ir, by 0.13 Å", "adatom's_Bader_charge_e": -0.15, "adatom's_Hirshfeld_moment_muB": 0.0, "change_in_the_work_function_eV": -0.44, "atoms_around_the_adatom_A": "Ir 0.00 0.00 0.00; Ir 1.43 -0.82 -1.82; Ir 0.00 1.65 -1.82; Ir -1.43 -0.82 -1.82; Ag 0.00 -3.15 -1.38; Ag 2.72 1.57 -1.38; Ag -2.73 1.57 -1.38"}}, "clean_surface": {"work_function_eV": {"r²SCAN+rVV10": 5.38, "PBEsol": 5.4, "RPBE": 5.09}, "top_layer's_d_band_centre_from_the_Fermi_level_eV": {"r²SCAN+rVV10": {"Ag": -4.13, "Ir": -2.13}}}, "free_atom": {"moment_muB": {"r²SCAN+rVV10": 3.0, "PBEsol": 3.0, "RPBE": 3.0}}, "run_times": ["r²SCAN+rVV10 relaxation of a bulk metal in the DFT code (1 atoms): 12 s on 8 vCPUs (AMD EPYC).", "r²SCAN+rVV10 relaxation of a clean slab (64 atoms): 1,308 s on 16 vCPUs (Intel Xeon).", "search for sites and paths on the learned potential PET-MAD-S v1.6.0 (65 atoms): 370 s on 8 vCPUs (AMD EPYC).", "r²SCAN+rVV10 single points that steer the search in the DFT code, 8 runs (65 atoms): 95 to 605 s each on 16 vCPUs (AMD EPYC, Intel Xeon).", "search for sites and paths on the learned potential PET-OMAD-S v1.0.0, corrected to the DFT points so far, 2 runs (65 atoms): 210 to 352 s each on 8 vCPUs (AMD EPYC, Intel Xeon).", "r²SCAN+rVV10 points that settle a minimum, and its search for lower states, in the DFT code, 2 runs (65 atoms): 1,247 to 1,819 s each on 16 vCPUs (Intel Xeon).", "r²SCAN+rVV10 points that settle a saddle, and its search for lower states, in the DFT code, 2 runs (65 atoms): 1,830 to 1,971 s each on 16 vCPUs (AMD EPYC, Intel Xeon).", "r²SCAN+rVV10 single point of a clean slab, with the search for lower states, in the DFT code (64 atoms): 761 s on 16 vCPUs (AMD EPYC).", "r²SCAN+rVV10 states of a free atom in the DFT code (1 atoms): 242 s on 8 vCPUs (AMD EPYC).", "r²SCAN+rVV10 single points for the adatom's vibrations in the DFT code, 2 runs (65 atoms): 520 to 623 s each on 16 vCPUs (AMD EPYC).", "PBEsol relaxation of a bulk metal in the DFT code (1 atoms): 8 s on 8 vCPUs (AMD EPYC).", "PBEsol relaxation of a clean slab, 2 runs (64 atoms): 57 to 326 s each on 16 vCPUs (AMD EPYC, Intel Xeon).", "PBEsol single point of a clean slab, with the search for lower states, in the DFT code (64 atoms): 740 s on 16 vCPUs (Intel Xeon).", "PBEsol states of a free atom in the DFT code (1 atoms): 30 s on 8 vCPUs (AMD EPYC).", "PBEsol points that settle a minimum, and its search for lower states, in the DFT code, 2 runs (65 atoms): 210 to 213 s each on 16 vCPUs (AMD EPYC).", "PBEsol points that settle a saddle, and its search for lower states, in the DFT code, 2 runs (65 atoms): 352 to 427 s each on 16 vCPUs (AMD EPYC, Intel Xeon).", "RPBE relaxation of a bulk metal in the DFT code (1 atoms): 9 s on 8 vCPUs (AMD EPYC).", "RPBE relaxation of a clean slab, 2 runs (64 atoms): 26 to 234 s each on 16 vCPUs (AMD EPYC).", "RPBE single point of a clean slab, with the search for lower states, in the DFT code (64 atoms): 316 s on 16 vCPUs (AMD EPYC).", "RPBE states of a free atom in the DFT code (1 atoms): 49 s on 8 vCPUs (AMD EPYC).", "RPBE points that settle a minimum, and its search for lower states, in the DFT code, 2 runs (65 atoms): 279 to 733 s each on 16 vCPUs (Intel Xeon).", "RPBE points that settle a saddle, and its search for lower states, in the DFT code, 2 runs (65 atoms): 442 to 676 s each on 16 vCPUs (Intel Xeon)."]}